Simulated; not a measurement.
{"formula": "ZrP2O7", "space_group": "Pa-3", "property": "infrared spectrum", "method": {"name": "r²SCAN, from the harmonic vibrations at Γ and the Born charges", "program": "dft", "known_error": "In our tests of r²SCAN on 200 measured infrared and Raman lines of 41 crystals, half of the frequencies were within 1.6% and nine in ten within 7%, soft ones worst, but no intensity was compared with a measurement."}, "notes": ["By symmetry, the optical modes are 4Ag + 4Eg + 12Tg, seen in Raman spectra alone; 17Tu, seen in infrared spectra alone; and 6Au + 6Eu, seen in neither.", "Only a few kinds of bond are examined in naming a mode's motion, so it may also stretch others.", "An imaginary frequency means that in r²SCAN the crystal would distort along that vibration.", "The lines are at their harmonic, transverse frequencies, and a negative one is imaginary. Stability away from Γ wasn't calculated. Intensities are areas, averaged over directions and for a mole of the formula as it's written. A relative one has the largest as 100, and is null where symmetry forbids the line. Only the main shares of the kinetic energy are given.", "The remaining notes are on the crystal's structure and ground state.", "A real form can lie above another if it is made at high pressure or temperature. DFT can also misrank two forms, as r²SCAN puts rutile above anatase, and hcp Co above bcc.", "The gap in r²SCAN is typically 20 to 30% too narrow, by our tests."], "values": {"infrared_active_lines": 17, "strongest_line_cm-1": null, "as_calculated_for_the_unstable_structure": {"strongest_line_cm-1": 1093, "its_intensity_km_per_mol": 7932, "total_intensity_km_per_mol": 13459, "highest_polar_longitudinal_frequency_cm-1": 1277, "lines": [{"frequency_cm-1": -48, "symmetry": "Eu", "relative_intensity": null, "raman_active": false, "kinetic_energy": "O 84%", "motion": "bends P₂O₇ groups"}, {"frequency_cm-1": -36, "symmetry": "Tu", "relative_intensity": 0, "raman_active": false, "kinetic_energy": "O 87%", "motion": "bends P₂O₇ groups"}, {"frequency_cm-1": 30, "symmetry": "Tu", "relative_intensity": 0, "raman_active": false, "kinetic_energy": "O 92%", "motion": "bends P₂O₇ groups"}, {"frequency_cm-1": 67, "symmetry": "Au", "relative_intensity": null, "raman_active": false, "kinetic_energy": "O 56%, P 24%, Zr 21%", "motion": "shifts P₂O₇ groups"}, {"frequency_cm-1": 94, "symmetry": "Tu", "relative_intensity": 0, "raman_active": false, "kinetic_energy": "O 58%, Zr 24%, P 18%"}, {"frequency_cm-1": 96, "symmetry": "Tg", "relative_intensity": null, "raman_active": true, "kinetic_energy": "O 99%", "motion": "turns P₂O₇ groups"}, {"frequency_cm-1": 123, "symmetry": "Eu", "relative_intensity": null, "raman_active": false, "kinetic_energy": "O 46%, Zr 36%, P 18%"}, {"frequency_cm-1": 125, "symmetry": "Au", "relative_intensity": null, "raman_active": false, "kinetic_energy": "O 83%", "motion": "bends P₂O₇ groups"}, {"frequency_cm-1": 151, "symmetry": "Tu", "relative_intensity": 0, "raman_active": false, "kinetic_energy": "O 50%, Zr 27%, P 23%"}, {"frequency_cm-1": 172, "symmetry": "Tu", "relative_intensity": 0, "raman_active": false, "kinetic_energy": "O 80%", "motion": "bends P₂O₇ groups"}, {"frequency_cm-1": 194, "symmetry": "Tg", "relative_intensity": null, "raman_active": true, "kinetic_energy": "O 91%", "motion": "turns P₂O₇ groups"}, {"frequency_cm-1": 208, "symmetry": "Ag", "relative_intensity": null, "raman_active": true, "kinetic_energy": "O 99%", "motion": "turns P₂O₇ groups"}, {"frequency_cm-1": 238, "symmetry": "Eg", "relative_intensity": null, "raman_active": true, "kinetic_energy": "O 85%", "motion": "turns P₂O₇ groups"}, {"frequency_cm-1": 244, "symmetry": "Tg", "relative_intensity": null, "raman_active": true, "kinetic_energy": "O 89%", "motion": "turns P₂O₇ groups"}, {"frequency_cm-1": 246, "symmetry": "Tu", "relative_intensity": 0, "raman_active": false, "kinetic_energy": "Zr 69%, O 30%"}, {"frequency_cm-1": 261, "symmetry": "Eu", "relative_intensity": null, "raman_active": false, "kinetic_energy": "O 52%, Zr 44%"}, {"frequency_cm-1": 265, "symmetry": "Tu", "relative_intensity": 12, "raman_active": false, "kinetic_energy": "O 53%, Zr 43%"}, {"frequency_cm-1": 275, "symmetry": "Tu", "relative_intensity": 21, "raman_active": false, "kinetic_energy": "Zr 51%, O 44%"}, {"frequency_cm-1": 277, "symmetry": "Au", "relative_intensity": null, "raman_active": false, "kinetic_energy": "Zr 67%, O 33%"}, {"frequency_cm-1": 299, "symmetry": "Tg", "relative_intensity": null, "raman_active": true, "kinetic_energy": "O 91%", "motion": "bends P₂O₇ groups"}, {"frequency_cm-1": 303, "symmetry": "Ag", "relative_intensity": null, "raman_active": true, "kinetic_energy": "O 90%", "motion": "bends P₂O₇ groups"}, {"frequency_cm-1": 312, "symmetry": "Eg", "relative_intensity": null, "raman_active": true, "kinetic_energy": "O 97%", "motion": "bends P₂O₇ groups"}, {"frequency_cm-1": 354, "symmetry": "Tg", "relative_intensity": null, "raman_active": true, "kinetic_energy": "O 87%", "motion": "bends P₂O₇ groups"}, {"frequency_cm-1": 361, "symmetry": "Tg", "relative_intensity": null, "raman_active": true, "kinetic_energy": "O 90%", "motion": "bends P₂O₇ groups"}, {"frequency_cm-1": 377, "symmetry": "Tu", "relative_intensity": 0, "raman_active": false, "kinetic_energy": "O 100%", "motion": "bends P₂O₇ groups"}, {"frequency_cm-1": 386, "symmetry": "Tu", "relative_intensity": 0, "raman_active": false, "kinetic_energy": "O 99%", "motion": "bends P₂O₇ groups"}, {"frequency_cm-1": 391, "symmetry": "Eu", "relative_intensity": null, "raman_active": false, "kinetic_energy": "O 99%", "motion": "bends P₂O₇ groups"}, {"frequency_cm-1": 520, "symmetry": "Au", "relative_intensity": null, "raman_active": false, "kinetic_energy": "O 47%, P 47%", "motion": "bends P₂O₇ groups"}, {"frequency_cm-1": 530, "symmetry": "Tu", "relative_intensity": 8, "raman_active": false, "kinetic_energy": "O 48%, P 45%", "motion": "bends P₂O₇ groups"}, {"frequency_cm-1": 551, "symmetry": "Eg", "relative_intensity": null, "raman_active": true, "kinetic_energy": "O 55%, P 45%", "motion": "bends P₂O₇ groups"}, {"frequency_cm-1": 557, "symmetry": "Tg", "relative_intensity": null, "raman_active": true, "kinetic_energy": "O 58%, P 42%", "motion": "bends P₂O₇ groups"}, {"frequency_cm-1": 560, "symmetry": "Tg", "relative_intensity": null, "raman_active": true, "kinetic_energy": "O 53%, P 47%", "motion": "bends P₂O₇ groups"}, {"frequency_cm-1": 573, "symmetry": "Tu", "relative_intensity": 0, "raman_active": false, "kinetic_energy": "O 58%, P 35%", "motion": "bends P₂O₇ groups"}, {"frequency_cm-1": 582, "symmetry": "Eu", "relative_intensity": null, "raman_active": false, "kinetic_energy": "O 60%, P 32%", "motion": "bends P₂O₇ groups"}, {"frequency_cm-1": 596, "symmetry": "Tu", "relative_intensity": 0, "raman_active": false, "kinetic_energy": "O 62%, P 29%", "motion": "bends P₂O₇ groups"}, {"frequency_cm-1": 715, "symmetry": "Ag", "relative_intensity": null, "raman_active": true, "kinetic_energy": "P 77%, O 23%", "motion": "stretches P–O symmetrically"}, {"frequency_cm-1": 724, "symmetry": "Tg", "relative_intensity": null, "raman_active": true, "kinetic_energy": "P 74%, O 26%", "motion": "stretches P–O symmetrically"}, {"frequency_cm-1": 991, "symmetry": "Tu", "relative_intensity": 23, "raman_active": false, "kinetic_energy": "O 86%", "motion": "stretches P–O"}, {"frequency_cm-1": 994, "symmetry": "Au", "relative_intensity": null, "raman_active": false, "kinetic_energy": "O 86%", "motion": "stretches P–O"}, {"frequency_cm-1": 1090, "symmetry": "Eg", "relative_intensity": null, "raman_active": true, "kinetic_energy": "O 63%, P 37%", "motion": "stretches P–O antisymmetrically"}, {"frequency_cm-1": 1092, "symmetry": "Tg", "relative_intensity": null, "raman_active": true, "kinetic_energy": "O 62%, P 38%", "motion": "stretches P–O antisymmetrically"}, {"frequency_cm-1": 1093, "symmetry": "Tu", "relative_intensity": 100, "raman_active": false, "kinetic_energy": "O 60%, P 40%", "motion": "stretches P–O antisymmetrically"}, {"frequency_cm-1": 1095, "symmetry": "Eu", "relative_intensity": null, "raman_active": false, "kinetic_energy": "O 59%, P 41%", "motion": "stretches P–O antisymmetrically"}, {"frequency_cm-1": 1100, "symmetry": "Tu", "relative_intensity": 2, "raman_active": false, "kinetic_energy": "O 59%, P 41%", "motion": "stretches P–O antisymmetrically"}, {"frequency_cm-1": 1143, "symmetry": "Tg", "relative_intensity": null, "raman_active": true, "kinetic_energy": "O 87%", "motion": "stretches P–O symmetrically"}, {"frequency_cm-1": 1172, "symmetry": "Ag", "relative_intensity": null, "raman_active": true, "kinetic_energy": "O 89%", "motion": "stretches P–O symmetrically"}, {"frequency_cm-1": 1174, "symmetry": "Au", "relative_intensity": null, "raman_active": false, "kinetic_energy": "O 96%", "motion": "stretches P–O antisymmetrically"}, {"frequency_cm-1": 1181, "symmetry": "Tu", "relative_intensity": 4, "raman_active": false, "kinetic_energy": "O 95%", "motion": "stretches P–O antisymmetrically"}, {"frequency_cm-1": 1283, "symmetry": "Tg", "relative_intensity": null, "raman_active": true, "kinetic_energy": "O 66%, P 34%", "motion": "stretches P–O antisymmetrically"}]}}, "structure": {"cell": {"a": 8.469}, "sites": [["Zr", "4a", 0, 0, 0], ["P", "8c", 0.3928, 0.3928, 0.3928], ["O", "4b", 0.5, 0.5, 0.5], ["O", "24d", 0.0572, 0.7241, 0.4217]], "relaxed_in": "r²SCAN", "starting_structure": "a calculated one from the Materials Project"}, "ground_state": {"method": "r²SCAN", "program": "dft", "energy_above_hull_meV_per_atom": 18, "magnetic_order": "none"}, "notes_on_the_results": {"notes": ["No line or strength counts as a value, since the structure is unstable.", "The Born charges, as means over directions and each element's atoms, are 5.85 for Zr, 4.51 for P and −2.12 for O. A line's dipole needn't follow from the mean Born charges, since their principal values run from −4.19 to −1.04 for O.", "The remaining notes are on the crystal's structure and ground state.", "The crystal lies 18 meV per atom above another structure of this formula, one built by analogy with a form of HfP₂O₇, in space group P2_1/c."]}, "run_times": {"this_property": ["r²SCAN DFPT Γ-point phonons, permittivity and Born charges with their ground state (40 atoms, 3×3×3 k-mesh, further k-points of its own for the field's response): 87 s on 16 vCPUs (AMD EPYC)."]}}